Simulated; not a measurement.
{"formula": "Ba2Pd3As5", "space_group": "Ibam", "property": "plasma frequency and Fermi velocity", "method": {"name": "r²SCAN", "program": "The DFT code and BoltzTraP2 26.3.1", "known_error": "In our tests on 28 metals, its plasma frequencies missed the measured ones by 13% in the median and were mostly too high, most of all in the magnets Fe and FeSn, at 1.7 and 2.6 times the measured."}, "notes": ["BoltzTraP2 interpolated the bands from 1619 irreducible k-points. The sums over the Fermi surface are at 300 K, without spin–orbit coupling. The plasma frequency is Drude's, unscreened. All electrons are taken to have one mean free path λ, which isn't calculated. Correlations that make electrons heavier are left out."], "structure": {"cell": {"a": 10.437, "b": 12.454, "c": 6.689}, "sites": [["Ba", "8j", 0.2362, 0.3738, 0], ["Pd", "4a", 0, 0, 0.25], ["Pd", "8j", 0.0995, 0.6372, 0], ["As", "4b", 0.5, 0, 0.25], ["As", "8g", 0, 0.2251, 0.25], ["As", "8j", 0.1445, 0.111, 0]], "relaxed_in": "r²SCAN", "starting_structure": "a calculated one from the Alexandria database"}, "values": {"plasma_frequency_eV": 2.7, "rms_fermi_velocity_1e5_m_per_s": 3.66, "resistivity_times_mean_free_path_1e-16_ohm_m2": 27.0, "lowest_plasma_frequency_eV": 2.02, "highest_plasma_frequency_eV": 3.4, "resistivity_times_mean_free_path_along_best_axis_1e-16_ohm_m2": 17.9, "resistivity_times_mean_free_path_along_worst_axis_1e-16_ohm_m2": 44.3}, "ground_state": {"method": "r²SCAN", "program": "dft", "energy_above_hull_meV_per_atom": 89, "magnetic_order": "none"}, "notes_on_the_results": {"notes": ["The plasma frequency is 3.40 eV along c, 2.50 along b and 2.02 along a, with a root mean square of 2.70. On their own k-mesh, these sums have 0.45 states per eV and atom at the Fermi level.", "The resistivity times λ is 17.9 × 10⁻¹⁶ Ω m² along c, 30.4 along b and 44.3 along a, with a harmonic mean of 27.0."]}, "run_times": {"this_property": ["r²SCAN single point with band energies, 10 runs (20 atoms, 96 k-points): from 18 s (bands at 38 k-points) to 4.0 min (bands at 320 k-points) on 16 vCPUs (Intel Xeon), summing to 20 min.", "BoltzTraP2, band interpolation and Boltzmann transport, 5 runs (20 atoms, 6 bands): from 3 s (38 irreducible k-points) to 18 s (1,619 irreducible k-points) on 4 vCPUs (AMD EPYC), summing to 34 s.", "Together these used 5.4 vCPU-hours."]}}